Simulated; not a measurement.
{"formula": "CaZr2N3", "space_group": "Immm", "property": "electric field gradients and quadrupole couplings", "method": {"name": "r²SCAN", "program": "dft", "known_error": "In our tests on 74 crystals, 83 quadrupole couplings of various elements lay typically 10% from the measured ones, and within 25% four times in five, though small ones can be far off."}, "notes": ["The gradients are for atoms at rest. Vzz is the tensor's principal value of largest size. A coupling is the size of eQVzz/h, for the isotope's tabulated quadrupole moment Q (Stone, IAEA, INDC(NDS)-0833, 2021). A site's number counts its element's sites in the structure's order."], "caution": "Some of these results are doubtful; see the notes after them.", "values": {"sites": {"Ca": {"Vzz_1e21_V_per_m2": 0.72, "asymmetry": 0.92, "isotope": "43Ca", "quadrupole_coupling_size_MHz": 0.711, "highest_NQR_line_MHz": 0.138}, "Zr": {"Vzz_1e21_V_per_m2": 7.41, "asymmetry": 0.28, "isotope": "91Zr", "quadrupole_coupling_size_MHz": 31.5, "highest_NQR_line_MHz": 9.32}, "N1": {"Vzz_1e21_V_per_m2": -4.3, "asymmetry": 0.32, "Vzz_axis": "along c (towards a neighbouring Zr)", "isotope": "14N", "quadrupole_coupling_size_MHz": 2.12, "highest_NQR_line_MHz": 1.76}, "N2": {"Vzz_1e21_V_per_m2": -1.26, "asymmetry": 0.96, "Vzz_axis": "along b (towards a neighbouring Zr)", "isotope": "14N", "quadrupole_coupling_size_MHz": 0.623, "highest_NQR_line_MHz": 0.616}}}, "structure": {"cell": {"a": 3.504, "b": 4.488, "c": 11.034}, "sites": [["Ca", "2a", 0, 0, 0], ["Zr", "4i", 0, 0, 0.3133], ["N", "2c", 0.5, 0.5, 0], ["N", "4j", 0.5, 0, 0.1974]], "relaxed_in": "r²SCAN", "starting_structure": "a guess, made by putting other elements into a known structure and scaling its cell"}, "ground_state": {"method": "r²SCAN", "program": "dft", "energy_above_hull_meV_per_atom": 220, "magnetic_order": "none"}, "notes_on_the_results": {"notes": ["By Löwdin's projections, N1's p orbital along the axis of Vzz holds 1.44 electrons, and the two across it 1.40 each on average; N2's p orbital along the axis of Vzz holds 1.44 electrons, and the two across it 1.41 each on average. These counts move charge from anions to cations, so they compare only between sites with like neighbours, and to about 0.03 electron. In our tests an imbalance of under 0.2 electron followed the gradient poorly.", "At Ca and Zr, a coarser mesh of k-points may change the gradient by up to a quarter, or by 0.04 × 10²¹ V/m² where it is small.", "Where the asymmetry is near 1, Vzz's sign and axis say little.", "The remaining notes are on the crystal's structure and ground state.", "The crystal lies 220 meV per atom above another structure of this formula, one from our own calculations in space group P-3m1."]}, "run_times": {"this_property": ["r²SCAN single point with electric field gradients (6 atoms, 4,608 k-points): 13 s on 16 vCPUs (Intel Xeon).", "r²SCAN single point with electric field gradients (6 atoms, 2,160 k-points): 14 s on 4 vCPUs (AMD EPYC).", "r²SCAN single point (6 atoms, 1,125 k-points): 12 s on 4 vCPUs (AMD EPYC).", "Together these used 5.2 vCPU-minutes."]}}